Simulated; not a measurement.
{"formula": "Sr3CaCoO6", "space_group": "R-3c", "property": "a calculation that gave no result", "of": {"calculation": "magnetocrystalline anisotropy", "settings": {"functional": "r2SCAN", "self-consistent": false}}, "method": {"name": "magnetocrystalline anisotropy, for the crystal as relaxed in r²SCAN+U (U = 2.3 eV on Co)", "program": "dft"}, "notes": ["The remaining notes are on the crystal's structure and ground state.", "In our tests on oxides, the gap in r²SCAN with a U missed measured ones by 0.5 eV on average, and was about as often too wide as too narrow.", "r²SCAN+U can choose the wrong magnetic order, or give one to a crystal that really has none."], "caution": "The crystal's structure or ground state is in some doubt; see the notes after the results.", "structure": {"cell": {"a": 9.596, "c": 11.311}, "sites": [["Sr", "18e", 0.3661, 0, 0.25], ["Ca", "6a", 0, 0, 0.25], ["Co", "6b", 0, 0, 0], ["O", "36f", 0.0219, 0.1734, 0.3991]], "relaxed_in": "r²SCAN+U (U = 2.3 eV on Co)", "starting_structure": "a guess, made by putting other elements into another crystal's structure, and relaxing or resizing it with learned potentials"}, "ground_state": {"method": "r²SCAN+U", "program": "dft", "energy_above_hull_meV_per_atom": 0, "magnetic_order": "ferromagnetic", "kind_of_order_is_decided_in_this_method": false}, "notes_on_the_results": {"notes": ["The anisotropy is not settled, since second variation comes out unstable, and self-consistent runs alone aren't made for an order of so low a symmetry. The finest k-mesh has 54 points, with a smearing of 0.05 eV. An unstable response may be the method's fault, or the calculated collinear order may be no minimum.", "The remaining notes are on the crystal's structure and ground state.", "The magnetic order is undecided, since the lowest states are too close to rank with confidence.", "The gap depends on the order: in r²SCAN+U and on the same k-points, another state, with opposed spins and no net moment, has a gap that is 0.11 eV wider."]}, "run_times": {"this_calculation": ["r²SCAN single point with force-theorem magnetic anisotropy, stopped by an error, 3 runs (22 atoms, 32 k-points, spin-polarised): 42 to 98 s each on 16 vCPUs (AMD EPYC), summing to 3.3 min.", "r²SCAN single point (22 atoms, 32 k-points, spin-polarised): 75 s on 4 vCPUs (AMD EPYC).", "r²SCAN single point (22 atoms, 54 k-points, spin-polarised): 36 s on 16 vCPUs (AMD EPYC).", "pymatgen, Ewald sums of magnetic dipoles: 1 s on 4 vCPUs (Intel Xeon).", "Together these used 67 vCPU-minutes."]}}